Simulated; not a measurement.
{"formula": "Rh6Sn5B2", "space_group": "P-62m", "property": "electron–phonon coupling and superconductivity", "method": {"name": "Harmonic phonons and their coupling to the electrons by linear response in r²SCAN, without spin–orbit coupling, and then the isotropic Eliashberg equations, with an assumed μ* of 0.13, the conventional value (arXiv:cond-mat/9604124), which we take at the phonons' root mean square energy", "program": "dft", "known_error": "In our tests on 39 superconductors it gave 0.3 to 5.5 times the measured transition temperature, and typically 1.3 times, on 20 its λ was typically 1.5 times the value inferred from experiment, and a few metals that hardly superconduct, or don't, got transitions of up to 12 K."}, "notes": ["The mesh of phonons stands for a supercell 11 Å wide. The electrons' smearing of 0.4 eV, with which the phonons were calculated, can hide a weak charge-density wave. For the sums over the Fermi surface, the phonons and their coupling were interpolated onto a much denser mesh.", "A transition temperature of zero means that none was found down to 0.1 K."], "structure": {"cell": {"a": 6.603, "c": 5.582}, "sites": [["Rh", "6i", 0.2523, 0, 0.2471], ["Sn", "2c", "1/3", "2/3", 0], ["Sn", "3g", 0.5971, 0, 0.5], ["B", "1a", 0, 0, 0], ["B", "1b", 0, 0, 0.5]], "relaxed_in": "r²SCAN", "starting_structure": "a measured one from the Crystallography Open Database"}, "values": {"electron_phonon_coupling_lambda": 0.2, "lambda_by_the_element_that_moves": {"Rh": 0.09, "Sn": 0.09, "B": 0.02}, "three_lowest_branches_share_of_lambda_percent": 13, "most_strongly_coupled_share_of_the_zone_that_gives_half_of_lambda_percent": 42, "superconducting_temperature_K": 0.0, "superconducting_temperature_at_other_mu_star_K": {"0.10": 0, "0.16": 0}, "superconducting_temperature_anisotropic_K": 0.0, "sommerfeld_coefficient_with_phonon_enhancement_mJ_per_K2_per_mol_of_formula_units": 9.3, "states_of_both_spins_at_fermi_level_per_eV_per_atom": 0.25, "plasma_energy_eV": 3.5, "root_mean_square_fermi_speed_1e6_m_per_s": 0.54, "coupling_weighted_logarithmic_mean_phonon_energy_meV": 17, "coupling_weighted_root_mean_square_phonon_energy_meV": 25, "lambda_times_mean_square_phonon_energy_meV2": 120, "phonon_energy_below_which_half_of_lambda_lies_meV": 16, "highest_phonon_energy_meV": 75}, "ground_state": {"method": "r²SCAN", "program": "dft", "energy_above_hull_meV_per_atom": 0, "magnetic_order": "none"}, "notes_on_the_results": {"notes": ["With an eighth of the points on the mesh for the Fermi surface, λ comes out within 1%. The full mesh's density of states is within 3% of the converged one. The phonons' own mesh wasn't refined."]}, "run_times": {"this_property": ["r²SCAN single point, 2 runs (13 atoms): 7 s (4×4×4 k-mesh) and 29 s (576 k-points) on 4 vCPUs (AMD EPYC).", "r²SCAN relaxation (13 atoms, 252 k-points, 3 steps): 10 s on 16 vCPUs (AMD EPYC).", "r²SCAN DFPT electron–phonon coupling with its ground state, Boltzmann resistivity and Eliashberg equations (13 atoms, 6×6×6 k-mesh, 2×2×2 q-mesh, 16×16×16 fine k- and q-mesh): 18 min on 60 vCPUs (AMD EPYC).", "Together these used 18 vCPU-hours."]}}